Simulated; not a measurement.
{"formula": "CaTl", "space_group": "Pm-3m", "property": "orbital make-up of the electronic states", "method": {"name": "r²SCAN, with Löwdin's projections of the states", "program": "our DFT code", "known_error": "In our tests on 61 crystals, our DFT code and VASP agreed within 0.05 eV on a centre and 1 point on a share nine times in ten, but another choice of orbitals often changes a share by 10 to 60% of itself, and typically moves a centre by 0.1 eV, or by 0.3 for an early metal's d and 0.7 for a metal's p."}, "notes": ["Our DFT code projects the states on free atoms' orbitals, made orthogonal by Löwdin's method, and our own script averages over energy, so counts and shares are approximate.", "A shell's centre is the mean energy of the middle 80% of its filled states, over all its element's atoms, and its marks are the means around their 10% and 90% points. Its count includes its share of the bonds, so a formally empty shell has one too.", "Energies are from the Fermi level, and states are counted down to −17 eV. A shell may have gaps between its marks, so its centre is a mean and needn't be a level. Weight in a distant band can pull a mark far out, and the centre too.", "Densities of states are of both spins, and are converged to about 5%, except beside narrow peaks and in dips. Those at the Fermi level are averaged over about 0.1 eV, so beside a steep edge they take in its tail.", "The rest of the states lies in shells that aren't named, such as most elements' outer s, or in no orbital, as between the atoms. Most metals' empty p shells aren't projected on, so their neighbours' counts and shares take in part of that weight.", "The empty d shell of Ca is projected on for the shares, and not for the counts.", "The d shell of Ca is wide enough to take in part of the neighbours' states, so its weight at the Fermi level can be too high.", "These states are calculated without spin–orbit coupling, which would split Tl 6p."], "values": {"filled_shells": {"Tl 6s": {"electrons_per_atom": 1.7, "centre_eV": -6.62, "lower_mark_eV": -7.8, "upper_mark_eV": -3.7}, "Tl 6p": {"electrons_per_atom": 2.7, "centre_eV": -1.49, "lower_mark_eV": -4.5, "upper_mark_eV": -0.4}}, "states_at_the_fermi_level_per_eV_per_atom": 0.45, "mean_states_per_eV_per_atom_in_ranges_from_the_fermi_level": {"−1.5 to 0 eV": 0.59, "−0.3 to 0 eV": 0.46, "0 to 0.3 eV": 0.44, "0 to 1.5 eV": 0.48}, "shares_at_the_fermi_level_percent": {"Tl 6p": 57, "Ca 3d": 33, "Tl 6s": 5, "the rest": 4}, "states_at_the_fermi_level_per_eV_per_atom_of_its_element": {"Ca 3d": 0.3, "Tl 6s": 0.044, "Tl 6p": 0.51}}, "structure": {"cell": {"a": 3.857}, "sites": [["Ca", "1a", 0, 0, 0], ["Tl", "1b", 0.5, 0.5, 0.5]], "relaxed_in": "r²SCAN", "starting_structure": "a measured one from the Crystallography Open Database"}, "ground_state": {"method": "r²SCAN", "program": "our DFT code", "energy_above_hull_meV_per_atom": 0, "magnetic_order": "none"}, "notes_on_the_results": {"notes": ["Within 1.5 eV of the Fermi level the density of states, per eV and atom and averaged over about 0.1 eV, is highest (0.96) at −1.45 eV. It stays above half of that from −1.88 to −0.43 eV, which reaches beyond those 1.5 eV. Within 1.5 eV of the Fermi level it is lowest (0.44) at +0.05 eV."]}, "run_times": {"this_property": ["Our DFT code, r²SCAN single point with density of states, 2 runs (2 atoms, 9×9×9 k-mesh, 17×17×17 k-mesh for the density of states): 4 to 5 s each on 4 vCPUs (AMD EPYC).", "Of these, the runs added for the analysis of the shells (methods run: r²SCAN) used 16 vCPU-seconds.", "Of these, the runs added for the analysis of the Fermi level (methods run: r²SCAN) used 20 vCPU-seconds.", "A calculation may also rest on runs that weren't added for it."]}}